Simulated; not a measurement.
{"formula": "Ag3Au2Zn", "space_group": "Cmmm", "property": "relaxed structure and formation energy", "method": {"name": "r²SCAN", "program": "dft", "known_error": "On alloys and other crystals with few anions or none in our tests, it missed measured formation enthalpies by 0.05 eV per atom and volumes by 1.5% on average. Its competing phases and elements may have used any of our builds. Put on one zero, their energies agreed within 0.13 meV per atom in nine of ten, but about one magnetic run in fifty ended in another state."}, "notes": ["A learned potential took the relaxation's first steps, and DFT finished it. No distortion of lower symmetry was looked for, except any that an order of spins or orbitals brings, so the crystal may be unstable against one.", "The values with spin–orbit coupling rest on a further run, with no atom moved. All the others leave it out.", "The hull is built from a list of measured and predicted phases of these elements, in the same method. Most of those were relaxed by a learned potential and then loosely by DFT, which in a few left the potential's cell as it was.", "In our tests the cohesive energies of 22 transition metals missed by 0.4 eV per atom on average, and a compound carries its elements' errors in proportion.", "The states at the Fermi level are averaged over about 0.1 eV.", "A label such as Ag1 counts that element's sites, in the structure's order.", "The formation energy is relative to fcc Ag, fcc Au and hcp Zn.", "Our list of phases has no other structure of this formula, so none was compared."], "values": {"formation_energy_eV_per_atom": -0.092, "energy_above_hull_meV_per_atom": 26, "cohesive_energy_eV_per_atom": 2.91, "band_gap_eV": 0.0, "states_at_fermi_level_per_eV_per_atom": 0.27, "unenhanced_sommerfeld_coefficient_mJ_per_K2_per_mol_of_atoms": 0.63, "density_g_per_cm3": 12.89, "volume_Å3_per_atom": 16.82, "magnetic_order": "none", "formation_energy_with_spin_orbit_eV_per_atom": -0.092, "band_gap_with_spin_orbit_eV": 0.0, "states_at_fermi_level_with_spin_orbit_per_eV_per_atom": 0.27, "dimensions_of_bonding": 3, "is_polar": false, "nearest_neighbours_Å": {"Au–Zn": 2.76, "Ag–Ag": 2.81}, "neighbours": {"Ag1": "4 Ag at 2.81 Å, 4 Au at 2.86 Å and 4 Zn at 2.90 Å [cuboctahedron]", "Ag2": "4 Ag (2 at 2.81 and 2 at 2.83 Å), 6 Au (4 at 2.90 and 2 at 2.98 Å) and 2 Zn at 2.91 Å [cuboctahedron]", "Au": "2 Zn at 2.76 Å, 8 Ag (2 at 2.86, 4 at 2.90 and 2 at 2.98 Å) and 2 Au at 2.94 Å [cuboctahedron]", "Zn": "4 Au at 2.76 Å and 8 Ag (4 at 2.90 and 4 at 2.91 Å) [cuboctahedron]"}, "shortest_distances_of_other_pairs_Å": {"Zn–Zn": 3.96}, "lowest_mixture_of_other_formulas": [{"formula": "Ag3Au", "space_group": "Pm-3m", "share_of_atoms": 0.444, "formation_energy_eV_per_atom": -0.059, "structure_is_from": "the Materials Project"}, {"formula": "AgAuZn", "space_group": "P6_3/mmc", "share_of_atoms": 0.333, "formation_energy_eV_per_atom": -0.169, "structure_is_by_analogy": true}, {"formula": "AgAu2Zn", "space_group": "P4/mmm", "share_of_atoms": 0.222, "formation_energy_eV_per_atom": -0.162, "structure_is_by_analogy": true}], "energy_above_that_mixture_meV_per_atom": 26}, "structure": {"cell": {"a": 3.959, "b": 12.028, "c": 4.238}, "sites": [["Ag", "2a", 0, 0, 0], ["Ag", "4i", 0, 0.3338, 0], ["Au", "4j", 0, 0.1595, 0.5], ["Zn", "2c", 0.5, 0, 0.5]], "relaxed_in": "r²SCAN", "before_relaxation": {"source": "a calculated one from the Alexandria database", "space_group": "Cmmm", "cell": {"a": 3.981, "b": 12.274, "c": 4.271}, "sites": [["Ag", "2a", 0, 0, 0], ["Ag", "4i", 0, 0.3334, 0], ["Au", "4j", 0, 0.1595, 0.5], ["Zn", "2c", 0.5, 0, 0.5]]}}, "notes_on_the_results": {"notes": ["The relaxed crystal is itself among the listed phases, one from Alexandria.", "No lower state came from starting with parallel spins."]}, "run_times": {"relaxation_and_ground_state": ["The learned potential PET-MAD, first guess at the structure, which DFT may not use (6 atoms): 10 s on 4 vCPUs (AMD EPYC).", "r²SCAN single point, 5 runs (6 atoms): from 8 s (120 k-points, spin-polarised) to 16 s (864 k-points) on 4 vCPUs, summing to 57 s.", "r²SCAN relaxation (6 atoms, 400 k-points, 5 steps): 15 s on 4 vCPUs (AMD EPYC).", "r²SCAN relaxation (6 atoms, 864 k-points, 7 steps): 15 s on 16 vCPUs (AMD EPYC).", "r²SCAN single point with band energies (6 atoms, 480 k-points, bands at 358 k-points): 6 s on 16 vCPUs (AMD EPYC).", "r²SCAN single point with density of states (6 atoms, 300 k-points, 2,400-point k-mesh for the density of states): 7 s on 16 vCPUs (AMD EPYC).", "r²SCAN+SOC single point with density of states (6 atoms, 300 k-points, 2,400-point k-mesh for the density of states): 26 s on 16 vCPUs (AMD EPYC).", "Together these used 20 vCPU-minutes."]}}